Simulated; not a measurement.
{"material": "amorphous SiO₂/largely crystalline HfO₂ with an oxide layer of 50% Sc and 50% W", "family": "dipole layers between amorphous silica and largely crystalline hafnia", "design": {"dopant": "W", "codopant": "Sc", "share": 50}, "added_cations_1e14_per_cm2": {"Sc": 3.63, "W": 3.63}, "method": "Learned potentials made this structure. NEP89 quenched the two films, and PET-MAD relaxed them, and then, with every mass set to 25 u, melted the middle of the stack at 5000 K, held it at 3200 K for 4.5 ps, cooled it to 1400 K in 9 ps and then to 100 K, and relaxed it. r²SCAN at 500 eV (PAW, Γ point, dipole correction) then relaxed it for up to 12 steps, towards 0.12 eV/Å. Atoms tagged 0 stayed where the potentials put them, and those tagged 2 moved as one body. The undoped stacks' and crystalline oxides' values were calculated beforehand in the DFT code, with the same PAW files. A threshold shift is the vacuum step of a blank, which is the same stack with a layer of HfO₂, less this stack's.", "check_against_measurements": "This method missed its check: for six elements, differences between mean shifts were 0.32 V off, where 0.25 was allowed and predicting no change gives 0.44. That supports a large change's direction, and not its size. The other quantities are unchecked. Measured with Sc alone, in other stacks: −0.05 V for a whole film of its oxide, with fixed charge taken out (Adachi et al., ECS Transactions 11(4), 157, 2007). No measured shift was compared for W.", "limits": "There is no silicon channel, gate metal or fixed charge, and the layer was put at the interface by hand. The potentials have no explicit long-range electrostatics. PET-MAD's energies favour large dipoles more than r²SCAN's do, so it probably exaggerates differences between layers. The slab's free faces can set its gap. The melt's height is fixed by an assumed volume for each oxide, which the added thickness mostly repeats.", "note": "This is one small glass. Its step scatters from glass to glass by 0.6 to 1.2 V, depending on the layer, so only the mean of many is a prediction. A state's shares are as the DFT code divides it among the atoms, and another division would give other shares.", "zero_of_the_shifts": "The blank only adds HfO₂ to HfO₂, which should shift nothing, yet its vacuum step lies 0.26 ± 0.05 V from that of the stack with no layer, for an unknown cause. So the zero of these shifts is unsure by about that much, and those from the blank were mostly more negative than the measured ones. This layer's mean shift is negative from the blank and positive from the stack with no layer, so the calculation doesn't show which way it moves a threshold.", "threshold_shift_of_all_cells_V": {"mean": -0.121, "standard_error": 0.074, "cells": 128, "mean_from_the_stack_with_no_layer": 0.144}, "r2SCAN": {"vacuum_step_hafnia_less_silica_eV": -2.154, "slab_gap_eV": 2.389, "highest_filled_state_shares": {"O": 0.96, "Si": 0.03, "Hf": 0.0, "Sc": 0.01, "W": 0.0}, "lowest_empty_state_shares": {"O": 0.38, "Si": 0.02, "Hf": 0.05, "Sc": 0.0, "W": 0.56}, "threshold_shift_V": 0.604, "largest_force_left_eV_per_angstrom": 0.095, "dopants": {"Sc": {"effective_coordination_number": 5.12, "oxygen_bond_angstrom": 2.073, "share_of_its_oxygens_on_Si": 0.5, "share_of_its_oxygens_on_Hf": 0.4}, "W": {"effective_coordination_number": 4.52, "oxygen_bond_angstrom": 1.842, "share_of_its_oxygens_on_Si": 0.16, "share_of_its_oxygens_on_Hf": 0.68}}, "Si_O_Si_bridges": 41, "oxygens_on_one_Si": 14, "O_O_bonds": 0}, "structure_from_the_learned_potentials": {"cell_angstrom": [10.5, 10.5, 30.0], "elements": "O O Si O O O O O O O Si O O O Si Si O O Si Si O O Si Si O O Si O Si Si O Si Si Si Si Si O Si Si O Si O Si O O O O O Si O O O O O O Si O O O O O O O Si O O Si O O O O O Hf O O Hf O O O O O Hf Hf Hf O Hf O O O O Hf O O O Hf O O Hf Hf O O O O O O O Hf O O O Hf Hf Hf O O O O O O O O Hf O O O Hf Hf Hf O Hf O Hf O O Hf O O O O Hf Hf Hf O O O O O Sc O O O W O O Sc O W O O W O O O O O Sc O W Sc O", "tags": "01011101001011010000100101111100011100000000010100001111011111011111100021121221221111222221221111221121121221112112212122112112122221121122122111111111111111111111111111", "positions_angstrom": [[8.918, 8.432, 8.496], [1.698, 5.327, 11.988], [9.775, 1.052, 7.262], [8.616, 10.485, 10.841], [9.99, 4.309, 11.165], [0.753, 0.549, 11.191], [4.837, 8.443, 8.093], [7.828, 9.059, 13.507], [6.283, 1.078, 8.709], [0.777, 1.049, 6.674], [7.977, 7.751, 12.556], [5.702, 6.305, 5.665], [0.272, 9.078, 9.939], [7.497, 5.445, 10.902], [7.134, 6.383, 6.537], [2.312, 0.52, 10.715], [3.78, 4.45, 5.41], [2.109, 9.531, 5.55], [1.842, 8.138, 6.391], [5.511, 2.351, 8.064], [3.435, 1.001, 14.72], [2.535, 3.349, 7.364], [4.111, 5.93, 6.061], [8.438, 4.13, 10.641], [6.579, 3.515, 7.841], [3.66, 7.093, 15.577], [10.065, 0.038, 10.208], [5.417, 5.107, 12.394], [0.813, 5.087, 10.598], [9.781, 7.818, 9.843], [4.159, 5.885, 7.685], [8.142, 3.76, 7.563], [2.794, 3.078, 8.933], [9.943, 0.748, 14.723], [1.627, 5.273, 13.59], [9.623, 3.6, 14.801], [8.94, 2.442, 6.962], [2.239, 0.499, 6.248], [9.228, 8.556, 6.905], [8.087, 7.658, 6.135], [5.133, 6.892, 8.528], [8.111, 5.044, 6.538], [3.501, 2.99, 6.099], [4.367, 2.756, 9.132], [4.866, 2.257, 6.589], [7.656, 2.856, 11.164], [2.849, 6.98, 5.742], [6.463, 7.474, 12.048], [3.508, 9.333, 8.423], [3.264, 0.193, 7.529], [6.653, 6.576, 8.08], [2.259, 8.384, 7.96], [8.931, 7.776, 11.239], [0.2, 4.598, 14.081], [10.305, 2.231, 15.276], [2.43, 0.153, 13.701], [0.204, 7.961, 6.448], [1.893, 4.295, 9.648], [5.71, 2.934, 14.363], [5.036, 6.51, 10.09], [8.751, 0.869, 13.675], [2.954, 0.559, 12.244], [8.663, 4.085, 9.074], [7.291, 0.106, 13.561], [3.19, 9.836, 9.96], [8.327, 3.581, 13.918], [6.043, 6.09, 11.298], [2.248, 1.773, 9.714], [0.464, 2.501, 18.528], [9.102, 10.183, 6.653], [2.8, 1.732, 5.317], [9.939, 0.973, 8.882], [10.331, 8.046, 24.256], [5.423, 5.237, 20.844], [5.367, 1.112, 17.086], [6.83, 2.798, 24.259], [1.344, 5.372, 20.899], [1.584, 4.091, 24.631], [3.331, 1.323, 22.869], [1.961, 9.098, 16.821], [10.329, 9.297, 22.673], [3.331, 2.797, 24.257], [10.316, 9.117, 17.406], [10.066, 9.354, 20.536], [2.93, 7.484, 19.644], [7.032, 3.925, 20.524], [8.581, 1.652, 24.683], [3.331, 6.574, 22.871], [6.832, 6.573, 22.871], [8.579, 9.341, 24.631], [8.581, 5.46, 23.158], [8.516, 10.474, 20.997], [10.332, 6.575, 22.867], [1.58, 1.65, 24.681], [3.412, 9.182, 20.642], [6.516, 0.439, 15.037], [6.72, 7.234, 18.882], [10.448, 3.865, 20.655], [3.331, 8.047, 24.258], [5.08, 1.651, 24.682], [5.144, 8.035, 20.665], [7.983, 1.873, 17.335], [10.33, 1.324, 22.87], [8.786, 2.86, 20.016], [5.132, 6.05, 17.431], [5.081, 6.901, 24.683], [3.412, 5.241, 16.476], [6.83, 9.296, 22.674], [10.33, 4.048, 22.676], [8.564, 7.947, 20.688], [6.899, 9.101, 20.442], [7.339, 0.047, 17.048], [6.832, 8.046, 24.258], [0.119, 7.768, 19.054], [4.054, 3.197, 16.338], [5.076, 4.091, 24.631], [8.577, 4.093, 24.633], [5.82, 2.551, 19.948], [6.831, 1.324, 22.871], [8.644, 6.864, 17.067], [8.583, 6.9, 24.683], [5.081, 0.21, 23.158], [7.559, 4.704, 18.631], [1.301, 2.294, 20.945], [3.33, 4.047, 22.673], [9.0, 3.386, 17.97], [4.857, 1.119, 19.147], [1.579, 0.211, 23.156], [4.998, 0.044, 20.982], [5.08, 5.461, 23.159], [5.08, 9.341, 24.631], [8.579, 0.212, 23.158], [6.83, 4.046, 22.675], [3.192, 5.123, 18.57], [4.748, 6.397, 19.451], [1.579, 9.341, 24.629], [3.099, 10.432, 19.114], [8.7, 5.229, 21.045], [3.331, 9.295, 22.674], [10.331, 2.797, 24.259], [1.502, 6.142, 19.013], [1.58, 5.461, 23.159], [1.579, 6.9, 24.683], [6.276, 10.164, 18.809], [0.401, 10.467, 18.845], [6.318, 0.519, 12.388], [3.083, 2.28, 18.873], [9.726, 6.353, 15.116], [1.518, 10.217, 21.015], [1.235, 6.795, 14.098], [9.372, 4.449, 16.189], [2.085, 7.946, 15.452], [2.698, 9.097, 14.129], [0.206, 6.441, 9.841], [7.033, 1.091, 10.604], [6.514, 8.529, 16.365], [6.805, 6.893, 16.896], [8.571, 9.404, 18.289], [0.087, 8.055, 15.695], [1.623, 1.38, 19.425], [6.664, 5.814, 15.466], [0.874, 0.291, 14.104], [8.494, 6.58, 13.6], [1.664, 6.261, 16.832], [10.25, 5.007, 18.884], [6.728, 4.652, 13.749], [9.404, 10.39, 16.017], [4.86, 1.872, 15.459], [8.718, 6.459, 19.316], [2.781, 4.72, 14.552]]}, "structure_after_r2SCAN": {"cell_angstrom": [10.5, 10.5, 30.0], "elements": "O O Si O O O O O O O Si O O O Si Si O O Si Si O O Si Si O O Si O Si Si O Si Si Si Si Si O Si Si O Si O Si O O O O O Si O O O O O O Si O O O O O O O Si O O Si O O O O O Hf O O Hf O O O O O Hf Hf Hf O Hf O O O O Hf O O O Hf O O Hf Hf O O O O O O O Hf O O O Hf Hf Hf O O O O O O O O Hf O O O Hf Hf Hf O Hf O Hf O O Hf O O O O Hf Hf Hf O O O O O Sc O O O W O O Sc O W O O W O O O O O Sc O W Sc O", "tags": "01011101001011010000100101111100011100000000010100001111011111011111100021121221221111222221221111221121121221112112212122112112122221121122122111111111111111111111111111", "positions_angstrom": [[8.918, 8.432, 8.496], [1.803, 5.534, 11.822], [9.775, 1.052, 7.262], [8.682, 10.368, 10.822], [10.078, 4.4, 11.119], [0.804, 0.498, 11.19], [4.837, 8.443, 8.093], [8.0, 9.198, 13.406], [6.283, 1.078, 8.709], [0.777, 1.049, 6.674], [8.136, 7.896, 12.448], [5.702, 6.305, 5.665], [0.368, 9.103, 9.805], [7.498, 5.327, 11.127], [7.134, 6.383, 6.537], [2.341, 0.559, 10.648], [3.78, 4.45, 5.41], [2.109, 9.531, 5.55], [1.842, 8.138, 6.391], [5.511, 2.351, 8.064], [3.64, 1.347, 14.532], [2.535, 3.349, 7.364], [4.111, 5.93, 6.061], [8.527, 4.1, 10.657], [6.579, 3.515, 7.841], [3.811, 7.379, 15.396], [10.12, 0.017, 10.18], [5.429, 5.438, 12.543], [0.88, 5.167, 10.498], [9.886, 7.837, 9.748], [4.159, 5.885, 7.685], [8.142, 3.76, 7.563], [2.794, 3.078, 8.933], [10.091, 1.006, 14.57], [1.816, 5.532, 13.418], [9.786, 3.863, 14.58], [8.94, 2.442, 6.962], [2.239, 0.499, 6.248], [9.228, 8.556, 6.905], [8.087, 7.658, 6.135], [5.133, 6.892, 8.528], [8.111, 5.044, 6.538], [3.501, 2.99, 6.099], [4.367, 2.756, 9.132], [4.866, 2.257, 6.589], [7.87, 2.744, 11.115], [2.849, 6.98, 5.742], [6.653, 7.64, 11.844], [3.508, 9.333, 8.423], [3.264, 0.193, 7.529], [6.653, 6.576, 8.08], [2.259, 8.384, 7.96], [9.147, 7.741, 11.193], [0.41, 4.872, 13.972], [10.402, 2.496, 15.141], [2.61, 0.477, 13.578], [0.204, 7.961, 6.448], [1.946, 4.303, 9.63], [6.058, 3.206, 14.242], [5.069, 6.51, 10.091], [8.928, 1.027, 13.486], [3.067, 0.851, 12.097], [8.663, 4.085, 9.074], [7.468, 0.252, 13.438], [3.218, 9.844, 9.961], [8.576, 3.786, 13.603], [6.083, 6.209, 11.312], [2.178, 1.756, 9.602], [0.612, 2.79, 18.211], [9.102, 10.183, 6.653], [2.8, 1.732, 5.317], [9.939, 0.973, 8.882], [10.433, 8.361, 24.001], [5.535, 5.55, 20.606], [5.565, 1.445, 16.902], [6.932, 3.113, 24.004], [1.461, 5.677, 20.662], [1.686, 4.406, 24.375], [3.433, 1.638, 22.614], [2.097, 9.323, 16.668], [10.431, 9.612, 22.418], [3.433, 3.112, 24.002], [10.45, 9.345, 17.184], [10.158, 9.707, 20.254], [3.035, 7.795, 19.424], [7.15, 4.258, 20.261], [8.683, 1.967, 24.428], [3.433, 6.889, 22.616], [6.934, 6.888, 22.615], [8.681, 9.656, 24.376], [8.683, 5.776, 22.903], [8.609, 10.804, 20.752], [10.434, 6.89, 22.612], [1.682, 1.965, 24.426], [3.512, 9.509, 20.385], [6.724, 0.661, 14.901], [6.888, 7.537, 18.718], [10.567, 4.182, 20.417], [3.433, 8.362, 24.003], [5.182, 1.966, 24.427], [5.246, 8.365, 20.438], [8.131, 2.151, 17.148], [10.432, 1.639, 22.615], [8.914, 3.191, 19.765], [5.267, 6.4, 17.249], [5.183, 7.216, 24.428], [3.572, 5.529, 16.273], [6.932, 9.611, 22.419], [10.432, 4.363, 22.421], [8.714, 8.263, 20.502], [7.03, 9.378, 20.203], [7.496, 0.323, 16.878], [6.934, 8.361, 24.002], [0.255, 8.05, 18.861], [4.28, 3.526, 16.125], [5.178, 4.406, 24.376], [8.679, 4.408, 24.378], [5.984, 2.85, 19.7], [6.933, 1.639, 22.616], [8.852, 7.19, 16.896], [8.685, 7.215, 24.428], [5.183, 0.525, 22.903], [7.681, 5.038, 18.366], [1.391, 2.595, 20.668], [3.432, 4.362, 22.418], [9.126, 3.691, 17.723], [4.987, 1.428, 18.92], [1.681, 0.526, 22.9], [5.088, 0.374, 20.738], [5.182, 5.776, 22.903], [5.182, 9.656, 24.376], [8.681, 0.527, 22.903], [6.932, 4.361, 22.42], [3.331, 5.439, 18.358], [4.861, 6.732, 19.24], [1.681, 9.656, 24.374], [3.225, 10.738, 18.841], [8.818, 5.544, 20.801], [3.433, 9.61, 22.418], [10.433, 3.112, 24.004], [1.639, 6.438, 18.768], [1.682, 5.776, 22.903], [1.681, 7.216, 24.428], [6.39, 10.443, 18.591], [0.556, 10.761, 18.559], [6.411, 0.594, 12.318], [3.228, 2.605, 18.66], [9.969, 6.609, 14.983], [1.627, 10.551, 20.757], [1.446, 7.068, 13.886], [9.443, 4.731, 15.941], [2.248, 8.242, 15.237], [2.897, 9.413, 13.966], [0.286, 6.459, 9.656], [7.138, 1.05, 10.524], [6.699, 8.769, 16.184], [6.987, 7.142, 16.734], [8.744, 9.696, 18.175], [0.249, 8.389, 15.413], [1.748, 1.699, 19.145], [6.841, 6.028, 15.352], [1.07, 0.601, 14.038], [8.603, 6.727, 13.529], [1.752, 6.504, 16.586], [10.389, 5.298, 18.638], [7.044, 4.988, 13.562], [9.535, 10.653, 15.861], [5.096, 2.193, 15.266], [8.89, 6.793, 19.119], [2.967, 4.981, 14.374]]}, "run_times": ["melt and quench of 2 cells with the learned potential PET-MAD, 64 runs (170 atoms): 4,254 to 5,451 s each on 4 vCPUs (AMD EPYC).", "r²SCAN relaxation, 128 runs (170 atoms): 150 to 1,060 s each on 16 vCPUs (AMD EPYC, Intel Xeon).", "HSE06 single point, 4 runs (170 atoms): 448 to 1,343 s each on 16 vCPUs (AMD EPYC, Intel Xeon)."]}